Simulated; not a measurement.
{"formula": "SrMgSbF", "space_group": "P4/nmm", "property": "Bader charges", "method": {"name": "r²SCAN, with Bader's analysis of the density", "program": "our DFT code", "known_error": "In our tests on over 100 crystals, our DFT code's and VASP's mean charges of an element differed by 0.01 e in the median, and by about 0.3 e at most, in perchlorates, where our DFT code's match a calculation with all the electrons."}, "notes": ["A Bader charge is not an oxidation state: in a salt it's usually smaller, and in an alloy it also counts how the atoms share the space.", "Our own script averages the atoms' charges, and gives any maximum of the density on a bond between two like atoms of a non-metal or metalloid to those atoms.", "The values leave out spin–orbit coupling.", "The remaining notes are on the crystal's structure and ground state.", "The gap in r²SCAN is typically 20 to 30% too narrow, by our tests.", "With spin–orbit coupling a gap in r²SCAN is usually too narrow, so it needn't be nearer the real one than the gap without."], "values": {"mean_charges_e": {"Sr": 1.62, "Mg": 1.55, "Sb": -2.28, "F": -0.89}, "mean_basin_volumes_Å3": {"Sr": 18.9, "Mg": 7.1, "Sb": 53.1, "F": 15.1}}, "structure": {"origin_choice": 2, "cell": {"a": 4.467, "c": 9.442}, "sites": [["Sr", "2c", 0.25, 0.25, 0.3725], ["Mg", "2a", 0.75, 0.25, 0], ["Sb", "2c", 0.25, 0.25, 0.8121], ["F", "2b", 0.75, 0.25, 0.5]], "relaxed_in": "r²SCAN", "starting_structure": "a calculated one from the Alexandria database"}, "ground_state": {"method": "r²SCAN", "program": "our DFT code", "energy_above_hull_meV_per_atom": 24, "magnetic_order": "none"}, "run_times": {"this_property": ["Our DFT code, r²SCAN single point with Bader charges (8 atoms, 196 k-points): 6 s on 4 vCPUs (AMD EPYC)."]}}